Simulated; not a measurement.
{"formula": "Ba4Mn3TiO12", "space_group": "R-3m", "property": "lattice thermal conductivity", "of": {"temperature_K": 600}, "method": {"name": "the phonons' Boltzmann equation with three-phonon, four-phonon and isotope scattering but none by spins, and wave-like tunnelling between branches, on forces from r²SCAN+U", "program": "The DFT code, phono3py 4.13 and FourPhonon 1.3, with our own scripts for the force constants", "known_error": "In our test of r²SCAN near 300 K on 7 crystals with such strongly damped phonons, it was typically a factor of 1.4 from the measured value, and mostly too low. None of those was a metal or a magnet, or held hydrogen."}, "notes": ["The crystal is taken as perfectly ordered, and any mixing of its elements on one kind of site, as in a solid solution, would usually lower the conductivity, and greatly if their masses differ widely.", "The conductivity is a mean over directions, for the perfect lattice as it is at 0 K, whether or not that survives to this temperature.", "The force constants were fitted to the forces in 36 randomly displaced supercells, with Born charges found by perturbation theory with PBEsol+U, on the crystal as relaxed in that, with a U of 3.9 eV on Mn.", "The forces are those of the antiferromagnetic state that was calculated, at 0 K. Heat that the spins carry is left out, and so is their scattering of phonons. That scattering would lower the lattice's part, above all where the spins are disordered. In our test at 300 K, MnF₂, MnO and MnTe, and NiO and Fe₂O₃ with a U, came out at 0.7 to 1.4 times their measured conductivities, but Cr₂O₃ at 3.4 times.", "The strongest bonds set the cubic forces' share, which says little of a loosely held atom.", "The carriers' medians are weighted by the heat that each mode carries, and that of the free path needn't be the product of the other two. These medians follow whichever modes still carry the heat, so more scattering can raise them.", "Branches are counted from the lowest at each wavevector.", "The phonons' mesh has 441 wavevectors, and a listed mode's share of the heat is that of all its equivalent wavevectors together. The modes nearest Γ also stand for the longer waves that the mesh misses, so their shares, and those of the lowest frequencies, depend on the mesh.", "Tunnelling between branches is in the conductivity, and is left out of the shares of the heat and of the medians.", "An element's sites are numbered in the order in which the structure lists them.", "The heat capacity and the diffusivity too are the vibrations' alone.", "Wavevectors q are in the reciprocal axes of the conventional cell.", "The remaining notes are on the crystal's structure and ground state.", "In our tests on oxides, the gap in r²SCAN with a U missed measured ones by 0.5 eV on average, and was about as often too wide as too narrow.", "r²SCAN+U can choose the wrong magnetic order, or give one to a crystal that really has none."], "caution": "Some of these results are doubtful; see the notes after them.", "values": {"conductivity_W_per_m_K": 2.9, "conductivity_by_axis_W_per_m_K": {"a": 2.6, "b": 2.6, "c": 3.5}, "isotopically_pure_conductivity_W_per_m_K": 2.9, "conductivity_in_100_nm_grains_W_per_m_K": 2.4, "conductivity_by_axis_within_one_100_nm_grain_W_per_m_K": {"a": 2.2, "b": 2.2, "c": 2.9}, "frequency_below_which_heat_is_carried_in_100_nm_grains_cm-1": {"50%": 70, "90%": 322}, "percent_of_heat_by_the_lowest_three_branches_in_100_nm_grains": 59, "lattice_thermal_diffusivity_mm2_per_s": 0.96, "isochoric_heat_capacity_MJ_per_m3_K": 3.01, "heat_carriers": {"median_free_path_nm": 20, "median_speed_km_per_s": 3.0, "median_lifetime_ps": 5.4, "percent_of_heat_capacity_that_carries_half_the_heat": 0.51}, "frequency_below_which_heat_is_carried_cm-1": {"50%": 62, "90%": 289}, "percent_of_heat_by_frequency_cm-1": {"0 to 50": 30, "50 to 100": 42, "100 to 150": 6, "150 to 200": 4, "200 to 250": 5, "250 to 300": 4, "300 to 350": 3, "350 to 400": 2, "over 400": 4}, "percent_of_heat_by_branch": {"1": 20, "2": 23, "3": 24, "4": 2, "5": 3, "6": 1, "7 to 60": 28}, "modes_that_carry_the_most_heat": [{"branch": 3, "at": "q = (1/7, 0, 0)", "equivalent_wavevectors": 6, "frequency_cm-1": 59, "speed_km_per_s": 5.5, "lifetime_ps": 8.2, "percent_of_heat": 5.6}, {"branch": 3, "at": "q = (1/7, 0, 1/3)", "equivalent_wavevectors": 6, "frequency_cm-1": 63, "speed_km_per_s": 5.4, "lifetime_ps": 8.2, "percent_of_heat": 4.5}, {"branch": 3, "at": "q = (0, 0, 1/3)", "equivalent_wavevectors": 2, "frequency_cm-1": 27, "speed_km_per_s": 6.7, "lifetime_ps": 40, "percent_of_heat": 4.3}, {"branch": 3, "at": "q = (0, 1/7, 1/3)", "equivalent_wavevectors": 6, "frequency_cm-1": 62, "speed_km_per_s": 5.4, "lifetime_ps": 5.9, "percent_of_heat": 3.3}, {"branch": 1, "at": "q = (0, 1/7, 1/3)", "equivalent_wavevectors": 6, "frequency_cm-1": 36, "speed_km_per_s": 3.8, "lifetime_ps": 12, "percent_of_heat": 3.1}, {"branch": 2, "at": "q = (1/7, 0, 0)", "equivalent_wavevectors": 6, "frequency_cm-1": 35, "speed_km_per_s": 3.4, "lifetime_ps": 12, "percent_of_heat": 3.1}, {"branch": 1, "at": "q = (1/7, 0, 1/3)", "equivalent_wavevectors": 6, "frequency_cm-1": 35, "speed_km_per_s": 3.6, "lifetime_ps": 10, "percent_of_heat": 2.6}, {"branch": 2, "at": "q = (0, 1/7, 1/3)", "equivalent_wavevectors": 6, "frequency_cm-1": 38, "speed_km_per_s": 3.5, "lifetime_ps": 11, "percent_of_heat": 2.5}], "heat_capacity_weighted_anharmonic_linewidth_percent_of_frequency": 4.3, "cubic_forces_at_classical_thermal_displacements_percent_of_harmonic": 20, "four_phonon_percent_of_heat_carrying_phonons_scattering": 10, "tunnelling_percent_of_conductivity": 25}, "structure": {"cell": {"a": 5.667, "c": 27.799}, "sites": [["Ba", "6c", 0, 0, 0.2125], ["Ba", "6c", 0, 0, 0.3729], ["Mn", "3a", 0, 0, 0], ["Mn", "6c", 0, 0, 0.0901], ["Ti", "3b", 0, 0, 0.5], ["O", "18h", 0.1471, 0.8529, 0.956], ["O", "18h", 0.1662, 0.8338, 0.1263]], "relaxed_in": "r²SCAN+U (U = 1.7 eV on Mn and 1.4 eV on Ti)", "starting_structure": "a guess, made by putting other elements into another crystal's structure, and relaxing or resizing it with learned potentials"}, "ground_state": {"method": "r²SCAN+U", "program": "dft", "energy_above_hull_meV_per_atom": 0, "magnetic_order": "antiferromagnetic"}, "notes_on_the_results": {"notes": ["The conductivity would be 9% higher without four-phonon scattering, and unchanged in the relaxation-time approximation.", "Our own correction for the longest sound waves, which phono3py's mesh samples poorly, gives 9% of the conductivity.", "The grains' walls are taken to scatter every phonon. The conductivity in grains includes 0.72 W/(m K) of tunnelling, which was calculated again with the walls' scattering added to the modes' widths. The values by axis within one grain include tunnelling.", "Tunnelling isn't calculated again for the mean values without four-phonon scattering and with one isotope of each element, but is held at 0.72 W/(m K).", "By the fitted force constants, the lowest optical mode at Γ is 88 cm⁻¹, moving the atoms mostly along c, with 87% of its kinetic energy on Ba (67% on Ba2 and 20% on Ba1); and the lowest mode of the waves that double the cell, at q = (0, 0, 3/2), is 48 cm⁻¹, moving the atoms mostly perpendicular to c, with 58% of its kinetic energy on Ba (50% on Ba1), 19% on O (15% on O2) and 12% on Mn (12% on Mn2). A mode can be low because its atoms are heavy, so these shares needn't show which atom is held most loosely.", "At 600 K its phonons are strongly damped. Heat then also shifts their frequencies, which is left out, and can change the value by a third or more.", "A separate calculation of its harmonic spectrum, by frozen waves, found no imaginary mode at its own wavevectors."]}, "run_times": {"this_property": ["Drawing of randomly displaced supercells: 3 s on 4 vCPUs (AMD EPYC).", "r²SCAN+U single point, 40 runs (spin-polarised): from 36 s (120 atoms, 3 k-points) to 2.3 min (200 atoms, 3 k-points) on 16 vCPUs (AMD EPYC), summing to 59 min.", "PBEsol+U single point (40 atoms, 16 k-points, spin-polarised): 21 s on 4 vCPUs (AMD EPYC).", "PBEsol+U single point (40 atoms, 100 k-points, spin-polarised): 19 s on 16 vCPUs (AMD EPYC).", "PBEsol+U relaxation (40 atoms, 16 k-points, spin-polarised, 7 steps): 16 s on 16 vCPUs (AMD EPYC).", "PBEsol+U single point with band energies, 2 runs (40 atoms, 100 k-points, spin-polarised): 22 s (bands at 14 k-points) and 34 s (bands at 35 k-points) on 16 vCPUs (AMD EPYC).", "PBEsol+U DFPT permittivity and Born charges with their ground state (40 atoms, 49 k-points, further k-points of its own for the field's response, spin-polarised): 2.0 min on 16 vCPUs (AMD EPYC).", "phono3py and FourPhonon, phonon Boltzmann transport with three-phonon scattering and randomly sampled four-phonon processes, after a fit of force constants to given forces (20 atoms, 441 three-phonon q-points): 8.3 min on 16 vCPUs (AMD EPYC).", "Together these used 19 vCPU-hours."]}}